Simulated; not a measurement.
{"material": "amorphous SiO₂/largely crystalline HfO₂ with an oxide layer of 75% Ti and 25% In", "family": "dipole layers between amorphous silica and largely crystalline hafnia", "design": {"dopant": "In", "codopant": "Ti", "share": 75}, "added_cations_1e14_per_cm2": {"In": 1.81, "Ti": 5.44}, "method": "Learned potentials made this structure. NEP89 quenched the two films, and PET-MAD relaxed them, and then, with every mass set to 25 u, melted the middle of the stack at 5000 K, held it at 3200 K for 4.5 ps, cooled it to 1400 K in 9 ps and then to 100 K, and relaxed it. r²SCAN at 500 eV (PAW, Γ point, dipole correction) then relaxed it for up to 12 steps, towards 0.12 eV/Å. Atoms tagged 0 stayed where the potentials put them, and those tagged 2 moved as one body. The undoped stacks' and crystalline oxides' values were calculated beforehand in the DFT code, with the same PAW files. A threshold shift is the vacuum step of a blank, which is the same stack with a layer of HfO₂, less this stack's.", "check_against_measurements": "This method missed its check: for six elements, differences between mean shifts were 0.32 V off, where 0.25 was allowed and predicting no change gives 0.44. That supports a large change's direction, and not its size. The other quantities are unchecked. No measured shift was compared for In. Measured with Ti alone, in other stacks: about +0.25 V for 1 nm of its oxide (Maeng et al., Applied Physics Letters 96, 082905, 2010).", "limits": "There is no silicon channel, gate metal or fixed charge, and the layer was put at the interface by hand. The potentials have no explicit long-range electrostatics. PET-MAD's energies favour large dipoles more than r²SCAN's do, so it probably exaggerates differences between layers. The slab's free faces can set its gap. The melt's height is fixed by an assumed volume for each oxide, which the added thickness mostly repeats.", "note": "This is one small glass. Its step scatters from glass to glass by 0.6 to 1.2 V, depending on the layer, so only the mean of many is a prediction. A state's shares are as the DFT code divides it among the atoms, and another division would give other shares.", "zero_of_the_shifts": "The blank only adds HfO₂ to HfO₂, which should shift nothing, yet its vacuum step lies 0.26 ± 0.05 V from that of the stack with no layer, for an unknown cause. So the zero of these shifts is unsure by about that much, and those from the blank were mostly more negative than the measured ones. This layer's mean shift is negative from the blank and positive from the stack with no layer, so the calculation doesn't show which way it moves a threshold.", "threshold_shift_of_all_cells_V": {"mean": -0.133, "standard_error": 0.06, "cells": 127, "mean_from_the_stack_with_no_layer": 0.128}, "r2SCAN": {"vacuum_step_hafnia_less_silica_eV": -1.124, "slab_gap_eV": 3.008, "highest_filled_state_shares": {"O": 0.96, "Si": 0.0, "Hf": 0.03, "Ti": 0.01, "In": 0.01}, "lowest_empty_state_shares": {"O": 0.19, "Si": 0.0, "Hf": 0.04, "Ti": 0.77, "In": 0.0}, "threshold_shift_V": 0.069, "largest_force_left_eV_per_angstrom": 0.091, "dopants": {"In": {"effective_coordination_number": 4.49, "oxygen_bond_angstrom": 2.104, "share_of_its_oxygens_on_Si": 0.67, "share_of_its_oxygens_on_Hf": 0.33}, "Ti": {"effective_coordination_number": 4.58, "oxygen_bond_angstrom": 1.909, "share_of_its_oxygens_on_Si": 0.15, "share_of_its_oxygens_on_Hf": 0.78}}, "Si_O_Si_bridges": 44, "oxygens_on_one_Si": 8, "O_O_bonds": 0}, "structure_from_the_learned_potentials": {"cell_angstrom": [10.5, 10.5, 29.0], "elements": "O Si O O O Si Si Si Si O O Si O O Si O O Si O O O Si O O O O O Si Si Si O O O O O Si O Si O Si O O O Si Si O O O Si Si O O Si O Si O O O O O O Si O O Si O O O O O O Si Hf O O Hf O Hf O Hf O O Hf O Hf O O O O O Hf Hf Hf O O Hf O O O Hf O Hf O Hf O O O O Hf Hf Hf Hf O Hf O O O Hf O O O O O Hf O Hf O O O O Hf O O O O Hf O O O O O Hf O O Ti O O O Ti O O Ti O O In O O O Ti O Ti O O O Ti O In", "tags": "00010110100001111010110111100011010001011100000110011110100001100101011122221121112222111111222122112222111122111222211221212211111221112122221111111111111111111111111", "positions_angstrom": [[9.705, 2.914, 5.287], [5.353, 4.503, 6.698], [2.316, 9.972, 5.811], [6.017, 3.838, 10.664], [0.91, 6.389, 7.627], [1.208, 5.689, 15.116], [5.451, 0.036, 11.688], [0.956, 6.766, 6.028], [1.884, 7.238, 11.607], [6.154, 0.969, 7.893], [7.594, 1.298, 5.725], [10.492, 2.656, 8.437], [0.578, 3.699, 7.342], [7.852, 8.458, 10.523], [4.869, 2.71, 10.897], [1.667, 7.314, 9.99], [2.36, 10.225, 10.165], [9.18, 1.547, 6.063], [5.417, 10.126, 10.11], [6.654, 5.392, 6.318], [0.892, 3.874, 11.714], [2.589, 9.928, 11.757], [1.204, 1.643, 8.815], [1.226, 10.42, 12.508], [10.319, 5.702, 14.15], [5.836, 1.655, 11.782], [8.761, 4.001, 12.116], [7.882, 5.614, 7.324], [3.874, 9.891, 6.348], [2.011, 6.292, 8.813], [0.484, 7.519, 12.271], [6.468, 6.308, 9.976], [5.508, 2.968, 6.18], [2.582, 5.798, 11.953], [10.183, 0.298, 5.714], [0.75, 9.684, 6.277], [4.953, 0.424, 5.645], [7.916, 7.064, 9.654], [9.308, 1.839, 7.662], [2.32, 4.431, 11.138], [10.299, 10.347, 10.271], [3.501, 3.366, 11.455], [0.666, 5.363, 5.205], [6.073, 1.426, 6.327], [3.725, 6.947, 6.51], [9.153, 5.271, 6.479], [5.13, 4.514, 8.319], [2.185, 4.818, 9.546], [9.96, 3.164, 11.395], [10.303, 4.247, 6.02], [4.221, 5.457, 6.053], [9.826, 3.188, 9.795], [1.061, 0.067, 9.243], [9.043, 9.806, 12.613], [6.313, 4.803, 9.404], [3.804, 10.355, 7.912], [9.847, 1.698, 12.055], [2.442, 7.147, 5.574], [4.506, 8.368, 6.273], [0.769, 9.697, 7.91], [0.193, 8.203, 5.811], [7.876, 8.712, 12.129], [6.497, 9.58, 12.484], [7.91, 7.113, 7.974], [4.909, 0.551, 8.862], [2.94, 8.384, 12.008], [7.689, 4.542, 8.545], [4.398, 1.921, 9.569], [3.37, 6.848, 8.107], [3.943, 0.141, 12.279], [9.171, 6.234, 10.176], [10.246, 0.137, 11.867], [0.87, 6.615, 23.357], [0.861, 2.613, 21.788], [0.87, 5.138, 21.973], [4.368, 1.361, 23.369], [6.903, 6.596, 18.732], [6.256, 10.454, 18.322], [2.619, 5.465, 23.789], [9.725, 0.034, 18.382], [9.413, 0.501, 16.407], [9.596, 1.412, 19.907], [6.117, 4.024, 22.263], [6.12, 0.213, 23.795], [0.866, 1.358, 23.368], [7.866, 10.392, 21.974], [2.227, 6.193, 20.239], [7.923, 3.987, 14.941], [5.274, 8.615, 17.769], [2.279, 4.518, 15.193], [5.89, 4.776, 18.102], [4.491, 2.49, 19.685], [7.868, 6.614, 23.359], [4.364, 7.862, 21.781], [0.868, 10.393, 21.967], [9.615, 4.963, 17.9], [2.616, 2.655, 23.743], [7.863, 2.614, 21.783], [7.417, 8.17, 15.406], [7.947, 2.516, 16.372], [6.12, 7.904, 23.736], [7.867, 1.363, 23.367], [4.369, 10.389, 21.98], [2.618, 4.023, 22.267], [9.738, 9.123, 20.164], [2.667, 8.957, 20.066], [1.177, 1.173, 18.348], [0.227, 6.059, 16.443], [6.117, 9.276, 22.264], [9.617, 9.279, 22.253], [8.181, 10.101, 15.222], [7.214, 3.125, 13.415], [3.093, 1.852, 16.056], [4.368, 6.609, 23.364], [2.611, 7.907, 23.734], [9.61, 2.659, 23.745], [7.863, 7.864, 21.774], [0.722, 2.74, 19.646], [1.05, 4.388, 18.44], [9.619, 5.469, 23.787], [4.367, 5.138, 21.974], [7.786, 1.455, 14.378], [9.618, 7.91, 23.724], [4.379, 7.981, 19.555], [4.364, 2.61, 21.784], [2.616, 9.275, 22.259], [5.37, 3.512, 13.815], [2.631, 3.374, 20.191], [9.73, 6.609, 19.34], [0.416, 8.916, 17.975], [8.125, 7.812, 19.702], [9.619, 0.215, 23.785], [6.118, 5.463, 23.787], [6.107, 9.001, 20.128], [7.988, 9.187, 18.224], [0.971, 7.774, 19.618], [2.613, 0.212, 23.788], [6.009, 3.84, 20.079], [7.867, 5.142, 21.972], [0.87, 7.864, 21.77], [6.115, 2.655, 23.738], [9.616, 4.026, 22.268], [6.682, 0.2, 16.355], [9.536, 3.865, 20.077], [9.104, 6.954, 15.222], [5.586, 6.044, 16.49], [7.91, 1.336, 18.224], [7.776, 3.906, 18.304], [7.924, 2.512, 19.722], [2.185, 7.061, 17.934], [4.478, 6.087, 19.078], [1.4, 8.142, 16.457], [1.964, 7.145, 15.03], [8.325, 6.29, 16.756], [4.155, 3.529, 15.466], [2.447, 9.604, 16.408], [4.009, 3.851, 18.179], [9.708, 3.238, 16.931], [6.589, 7.404, 16.924], [9.996, 8.468, 15.448], [2.692, 5.336, 18.785], [6.241, 1.36, 19.899], [4.213, 0.8, 18.437], [8.15, 7.38, 13.022], [2.703, 0.706, 17.258], [5.964, 3.193, 16.714], [9.58, 6.046, 12.169]]}, "structure_after_r2SCAN": {"cell_angstrom": [10.5, 10.5, 29.0], "elements": "O Si O O O Si Si Si Si O O Si O O Si O O Si O O O Si O O O O O Si Si Si O O O O O Si O Si O Si O O O Si Si O O O Si Si O O Si O Si O O O O O O Si O O Si O O O O O O Si Hf O O Hf O Hf O Hf O O Hf O Hf O O O O O Hf Hf Hf O O Hf O O O Hf O Hf O Hf O O O O Hf Hf Hf Hf O Hf O O O Hf O O O O O Hf O Hf O O O O Hf O O O O Hf O O O O O Hf O O Ti O O O Ti O O Ti O O In O O O Ti O Ti O O O Ti O In", "tags": "00010110100001111010110111100011010001011100000110011110100001100101011122221121112222111111222122112222111122111222211221212211111221112122221111111111111111111111111", "positions_angstrom": [[9.705, 2.914, 5.287], [5.353, 4.503, 6.698], [2.316, 9.972, 5.811], [5.906, 3.905, 10.688], [0.91, 6.389, 7.627], [0.888, 6.194, 15.106], [5.341, 0.129, 11.707], [0.956, 6.766, 6.028], [1.865, 7.27, 11.586], [6.154, 0.969, 7.893], [7.594, 1.298, 5.725], [10.492, 2.656, 8.437], [0.578, 3.699, 7.342], [7.745, 8.536, 10.491], [4.735, 2.756, 10.839], [1.689, 7.34, 9.97], [2.32, 10.226, 10.177], [9.18, 1.547, 6.063], [5.359, 10.167, 10.144], [6.654, 5.392, 6.318], [0.765, 4.051, 11.726], [2.512, 9.953, 11.778], [1.204, 1.643, 8.815], [1.139, 10.449, 12.495], [10.012, 6.008, 14.177], [5.689, 1.748, 11.762], [8.634, 4.11, 11.989], [7.882, 5.614, 7.324], [3.874, 9.891, 6.348], [2.011, 6.292, 8.813], [0.447, 7.55, 12.203], [6.457, 6.326, 9.972], [5.508, 2.968, 6.18], [2.58, 5.836, 11.933], [10.183, 0.298, 5.714], [0.75, 9.684, 6.277], [4.953, 0.424, 5.645], [7.879, 7.13, 9.643], [9.308, 1.839, 7.662], [2.225, 4.485, 11.132], [10.25, 10.409, 10.233], [3.336, 3.337, 11.373], [0.666, 5.363, 5.205], [6.073, 1.426, 6.327], [3.725, 6.947, 6.51], [9.153, 5.271, 6.479], [5.13, 4.514, 8.319], [2.132, 4.825, 9.532], [9.873, 3.268, 11.371], [10.303, 4.247, 6.02], [4.221, 5.457, 6.053], [9.826, 3.233, 9.766], [1.04, 0.074, 9.239], [8.925, 9.972, 12.5], [6.305, 4.825, 9.399], [3.804, 10.355, 7.912], [9.862, 1.806, 12.026], [2.442, 7.147, 5.574], [4.506, 8.368, 6.273], [0.769, 9.697, 7.91], [0.193, 8.203, 5.811], [7.779, 8.859, 12.08], [6.42, 9.718, 12.495], [7.91, 7.113, 7.974], [4.909, 0.551, 8.862], [2.899, 8.42, 12.03], [7.689, 4.542, 8.545], [4.37, 1.951, 9.497], [3.37, 6.848, 8.107], [3.844, 0.204, 12.302], [9.143, 6.338, 10.175], [10.19, 0.239, 11.819], [0.478, 7.223, 23.103], [0.47, 3.221, 21.534], [0.478, 5.746, 21.719], [3.976, 1.969, 23.115], [6.528, 7.187, 18.484], [5.851, 11.036, 18.069], [2.228, 6.072, 23.535], [9.345, 0.636, 18.146], [9.025, 1.086, 16.169], [9.199, 2.026, 19.665], [5.725, 4.632, 22.009], [5.728, 0.821, 23.541], [0.474, 1.966, 23.114], [7.474, 10.999, 21.72], [1.845, 6.8, 19.975], [7.544, 4.451, 14.641], [4.88, 9.178, 17.526], [2.001, 5.081, 15.286], [5.531, 5.358, 17.884], [4.093, 3.08, 19.432], [7.476, 7.222, 23.105], [3.973, 8.47, 21.527], [0.476, 11.001, 21.713], [9.216, 5.549, 17.774], [2.225, 3.263, 23.489], [7.471, 3.222, 21.529], [7.07, 8.664, 15.172], [7.642, 3.071, 16.117], [5.728, 8.512, 23.482], [7.475, 1.97, 23.113], [3.977, 10.997, 21.726], [2.226, 4.63, 22.013], [9.342, 9.742, 19.908], [2.277, 9.582, 19.82], [0.785, 1.754, 18.113], [-0.11, 6.702, 16.375], [5.726, 9.884, 22.01], [9.225, 9.887, 21.999], [7.804, 10.6, 15.025], [6.834, 3.511, 13.156], [2.714, 2.37, 15.815], [3.977, 7.217, 23.11], [2.22, 8.515, 23.48], [9.218, 3.266, 23.491], [7.472, 8.472, 21.52], [0.36, 3.33, 19.393], [0.685, 4.991, 18.235], [9.227, 6.077, 23.533], [3.975, 5.746, 21.72], [7.462, 1.902, 14.127], [9.226, 8.517, 23.47], [3.967, 8.56, 19.308], [3.973, 3.218, 21.53], [2.225, 9.883, 22.005], [4.993, 3.824, 13.622], [2.255, 3.937, 19.941], [9.338, 7.237, 19.117], [0.044, 9.515, 17.733], [7.723, 8.431, 19.45], [9.227, 0.822, 23.531], [5.726, 6.07, 23.533], [5.713, 9.606, 19.866], [7.613, 9.77, 17.955], [0.59, 8.384, 19.376], [2.221, 0.82, 23.534], [5.596, 4.437, 19.836], [7.476, 5.749, 21.718], [0.478, 8.471, 21.516], [5.723, 3.263, 23.484], [9.224, 4.634, 22.014], [6.285, 0.719, 16.104], [9.178, 4.477, 19.827], [8.772, 7.427, 15.043], [5.178, 6.603, 16.255], [7.525, 1.9, 17.974], [7.402, 4.483, 18.118], [7.531, 3.077, 19.479], [1.884, 7.72, 17.713], [4.112, 6.658, 18.872], [1.008, 8.737, 16.214], [1.601, 7.65, 14.862], [7.921, 6.756, 16.52], [3.853, 4.042, 15.332], [2.071, 10.179, 16.123], [3.634, 4.446, 17.908], [9.345, 3.852, 16.726], [6.182, 7.962, 16.669], [9.632, 8.987, 15.234], [2.322, 5.965, 18.496], [5.858, 1.962, 19.641], [3.82, 1.376, 18.196], [8.061, 7.548, 12.996], [2.306, 1.253, 17.024], [5.64, 3.738, 16.531], [9.49, 6.13, 12.165]]}, "run_times": ["melt and quench of 2 cells with the learned potential PET-MAD, 64 runs (167 atoms): 2,274 to 6,223 s each on 4 vCPUs (AMD EPYC, Intel Xeon).", "r²SCAN relaxation, 128 runs (167 atoms): 106 to 886 s each on 16 vCPUs (AMD EPYC, Intel Xeon).", "HSE06 single point, 4 runs (167 atoms): 436 to 831 s each on 16 vCPUs (AMD EPYC, Intel Xeon)."]}